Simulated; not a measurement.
{"formula": "Bi2InS4Cl", "space_group": "C2/m", "property": "electronic permittivity and Born charges", "method": {"name": "HSE06 perturbation theory, with the ions held, on the structure from r²SCAN+rVV10", "program": "dft", "known_error": "In our tests of HSE06 on 19 crystals without moments, the electronic permittivity was typically 2% from the measured one, and at worst 35% too low."}, "notes": ["The indices and the reflectance, at normal incidence, hold well below the gap and above the vibrations, and the polarisability is by Clausius and Mossotti's relation. A single permittivity is a mean over directions, and the single index and the reflectance follow from the mean electronic permittivity. The principal indices are listed lowest first, and the birefringence is their spread.", "Tensors have x along a and y in the plane of a and b, and a Born tensor is that of the atom at its site's listed position, with a row for each direction of the field. An element's sites are numbered in the structure's order.", "The structure's stability wasn't tested in HSE06.", "The values leave out spin–orbit coupling.", "The remaining notes are on the crystal's structure and ground state.", "Without spin–orbit coupling, the gap in r²SCAN+rVV10 of a compound of Pb, Bi or Po can be far wider than the real one, as it is in PbTe and Bi₂Te₃.", "With spin–orbit coupling a gap in r²SCAN+rVV10 is usually too narrow, so it needn't be nearer the real one than the gap without."], "values": {"electronic_permittivity": 8.67, "refractive_index": 2.95, "principal_refractive_indices": [2.822, 2.918, 3.089], "birefringence": 0.267, "reflectance_below_the_gap": 0.243, "electronic_polarisability_Å3_per_formula_unit": 31.9, "electronic_permittivity_tensor": [[7.97, 0, -0.04], [0, 9.54, 0], [-0.04, 0, 8.51]], "born_charges_e": [{"site": "Bi", "mean": 4.89, "tensor": [[3.76, 0, -0.23], [0, 5.79, 0], [0, 0, 5.13]]}, {"site": "In", "mean": 4.08, "tensor": [[4.95, 0, 1.09], [0, 4.5, 0], [1.03, 0, 2.78]]}, {"site": "S1", "mean": -2.64, "tensor": [[-2.06, 0, -0.02], [0, -3.43, 0], [0.09, 0, -2.42]]}, {"site": "S2", "mean": -3.02, "tensor": [[-2.98, 0, 0.27], [0, -3.36, 0], [0.03, 0, -2.73]]}, {"site": "Cl", "mean": -2.54, "tensor": [[-2.39, 0, -1.13], [0, -2.47, 0], [-1.27, 0, -2.74]]}]}, "structure": {"cell": {"a": 12.382, "b": 3.908, "c": 8.47, "beta": 115.01}, "sites": [["Bi", "4i", 0.2035, 0, 0.7234], ["In", "2a", 0, 0, 0], ["S", "4i", 0.1623, 0, 0.3179], ["S", "4i", 0.3749, 0, 0.0549], ["Cl", "2d", 0, 0.5, 0.5]], "relaxed_in": "r²SCAN+rVV10", "starting_structure": "a calculated one from the Materials Project"}, "ground_state": {"method": "r²SCAN+rVV10", "program": "dft", "energy_above_hull_meV_per_atom": 0, "magnetic_order": "none"}, "notes_on_the_results": {"notes": ["Light that passes straight through the layers has indices of 2.855 and 3.089, which differ by 0.234."]}, "run_times": {"this_property": ["HSE06 single point (8 atoms, 30 k-points): 9 s on 16 vCPUs (AMD EPYC).", "HSE06 DFPT permittivity and Born charges with their ground state (8 atoms, 30 k-points, further k-points of its own for the field's response): 4.4 min on 16 vCPUs (AMD EPYC).", "Together these used 73 vCPU-minutes."]}}